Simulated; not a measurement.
{"step": "Al(CH3)F2* → AlF2* + CH3*", "face": "Mo(111)", "about": "Part of a network of reactions for the thermal atomic layer deposition of Mo on itself. The slab was cut from the crystal at rev-vdW-DF2's lattice (a = 3.149 Å), and is 9.7 Å thick, with its lowest 50% of atoms held. In rev-vdW-DF2 its surface energy is 8% above that of the lowest face that was tried, (110). In rev-vdW-DF2's tests of this slab with Cl, CO and an adatom, a finer k-mesh than the energies' moved an energy of adsorption by up to 0.03 eV (1.5%), a wider cell (where the site was the same) by 0.010 eV (0.6%), and more held layers by 0.06 eV (3.7%), where the percentages are of those energies' mean size.", "method": "Plane-wave PAW DFT in our DFT code. rev-vdW-DF2 made the structures and vibrations, from starts that learned potentials proposed, and r²SCAN+rVV10, optB88-vdW and RPBE are single points on those structures. optB88-vdW is close kin to rev-vdW-DF2, so their agreement shows little, and RPBE has no dispersion, so it binds large fragments too weakly. A star marks what is adsorbed. Each fragment is alone in its cell on a clean face, where a film that grows is crowded and rough. Energies are electronic, with no zero-point energy unless they say so. The slab is Mo84, with its lowest 42 atoms held, in a cell of 1.20 nm² by 25 Å, with a dipole correction. Its k-mesh is 2×2 shifted for structures and 3×3 shifted for energies, which are extrapolated from a Gaussian smearing of 0.2 eV. Each energy had a search for lower electronic states. rev-vdW-DF2's also tested for a magnet, and the other methods have spin only where it found one. Wavenumbers are with the slab held still, so by the reduced mass the stretch of a bond to one of its atoms is too low, by up to about half where that atom is much the lighter. Reactants and products are each at their lowest found, and apart, from runs that aren't among those timed here. Free molecules and solids were relaxed in rev-vdW-DF2 too, in cells and meshes of their own, and each method has one cutoff for them and the slab. Atoms count as bonded within 1.22 times the sum of their covalent radii plus 0.1 Å, and hollows of different stacking aren't told apart.", "search": "The learned potential PET-MAD began 18 scans and 40 guesses with the bonds half made, and refined the lowest, which it also tried at 24 other places. Another learned potential climbed from 32 copies of the lowest tops. DFT tried 3 of the lowest paths, and a lower one may exist. Moves between sites and conformers are taken to be faster than the step. One calculator jumped between all these structures, which is the likely cause of any warning on its trajectory's energy.", "known_errors": ["Against 15 barriers of small molecules on Ru, Rh, Ir and NiAl, derived from measurements (three are those of functionals that match molecular beams, one of them RPBE), the mean absolute error was 0.41 eV (46% of the mean size) in rev-vdW-DF2, 0.50 (55%) in r²SCAN+rVV10, 0.35 (39%) in optB88-vdW and 0.16 (18%) in RPBE. On average rev-vdW-DF2 put the 7 from the gas 0.56 eV (77%) too low, the 5 splittings on the surface 0.29 eV (31%) too low and the 3 recombinations 0.28 eV (22%) too high. In rev-vdW-DF2, 29 differences between them of over 0.2 eV (0.87 on average) were 58% off, and 86% had the right sign. So rev-vdW-DF2 missed our pass mark (0.2 eV and 25%, with differences under 50% off and 85% right in sign). RPBE met it. Trends between faces are barely tested. No measured case had a halogen, a precursor or a large ligand, or was on Mo or a silicide.", "In all 26 whole reactions that were checked against tabulated enthalpies (of metal halides, carbonyls and RuO₄), all four methods put the way from the gaseous precursor to the film too far uphill, by a mean 1.6 to 1.9 eV a molecule (47% to 57% of the mean size). Their spread doesn't show this error, and how it's shared among the steps is unknown.", "A random 162 steps were searched again on PET-MAD alone, about three times as hard and from another seed. In rev-vdW-DF2 its top was over 0.1 eV lower (about 14% of a typical barrier) in 24, and that much higher in 11. Only 10 of the lower ones were converged saddles that lead to the products, and those were at most 0.5 eV lower.", "As a test of the program alone, VASP made r²SCAN+rVV10 single points on the same structures for 1099 steps of smaller fragments without spin. Its barriers differed from our DFT code's by a mean 0.004 eV (0.6% of their mean size), and by at most 0.03."], "outcome": "The top is a saddle that was converged on DFT's forces, with a negative curvature along its mode. DFT relaxations from its two sides gave the structures before and after it. Those could stop at 0.05 eV/Å, so either may be a shelf and no true minimum.", "top_above_the_reactants_eV": {"rev-vdW-DF2": 0.61, "r²SCAN+rVV10": 0.65, "optB88-vdW": 0.64, "RPBE": 0.72, "range": "0.11 eV, 17% of their mean size (0.04 eV without RPBE)"}, "top_above_the_free_molecule_eV": {"rev-vdW-DF2": -2.41, "r²SCAN+rVV10": -2.95, "optB88-vdW": -2.3, "RPBE": -1.41, "range": "1.54 eV, 68% of their mean size (0.65 eV without RPBE)", "signs": "agree"}, "reaction_energy_eV": {"rev-vdW-DF2": 0.18, "r²SCAN+rVV10": 0.22, "optB88-vdW": 0.21, "RPBE": 0.26, "range": "0.08 eV, 37% of their mean size (0.04 eV without RPBE)", "signs": "agree"}, "rates": {"about": "By transition-state theory, at kT/h over the highest in free energy of the top and the two sides, with no tunnelling, diffusion or count of equivalent paths. Where two fragments meet, a constant is per site, and is to be multiplied by both coverages. The adsorbate's atoms vibrate harmonically on a rigid slab, with imaginary modes and those under 50 cm⁻¹ raised to that, which understates the entropy of what is loosely bound.", "°C": [200, 300, 400], "forward": {"rev-vdW-DF2_zero_point_change_to_the_top_eV": -0.05, "rev-vdW-DF2_prefactor_over_the_top_at_300_°C_per_s": "6.3e+12", "log10_rate_constant_per_s": {"rev-vdW-DF2": [6.9, 7.9, 8.7], "r²SCAN+rVV10": [6.4, 7.5, 8.3], "optB88-vdW": [6.5, 7.6, 8.4], "RPBE": [5.6, 6.9, 7.8], "range": [1.3, 1.0, 0.9], "range_without_RPBE": [0.5, 0.4, 0.4]}}, "backward": {"rev-vdW-DF2_zero_point_change_to_the_top_eV": -0.02, "rev-vdW-DF2_prefactor_over_the_top_at_300_°C_per_s": "5.9e+12", "log10_rate_constant_per_s": {"rev-vdW-DF2": [8.4, 9.2, 9.8], "r²SCAN+rVV10": [8.2, 9.1, 9.6], "optB88-vdW": [8.3, 9.1, 9.7], "RPBE": [8.0, 8.9, 9.5], "range": [0.4, 0.3, 0.3], "range_without_RPBE": [0.2, 0.1, 0.2]}}, "from_the_gas": {"about": "Of an ideal gas that is trapped at every collision, and then either leaves or takes this step, on 15 sites a nm².", "collisions_per_site_and_s_at_10_Pa": [9000.0, 8200.0, 7600.0], "log10_chance_per_collision": {"rev-vdW-DF2": [0.0, 0.0, 0.0], "r²SCAN+rVV10": [0.0, 0.0, 0.0], "optB88-vdW": [0.0, 0.0, 0.0], "RPBE": [0.0, 0.0, 0.0], "range": [0.0, 0.0, 0.0], "range_without_RPBE": [0.0, 0.0, 0.0]}}}, "in_rev-vdW-DF2": {"apart": {"Al(CH3)F2*": "Al to 7 Mo; C to 1 Mo; F to 1 Mo (×2)", "AlF2*": "Al to 7 Mo; F to 1 Mo (×2)", "CH3*": "C to 3 Mo"}, "along_the_path": {"before": {"eV_against_the_top_on_the_structures_mesh": -0.59, "parting_Al1–C2_Å": 2.15, "bonded": "Al to 7 Mo; C to 1 Mo; F to 1 Mo (×2)"}, "top": {"eV_against_the_top_on_the_structures_mesh": 0.0, "parting_Al1–C2_Å": 2.93, "bonded": "Al to 7 Mo; C to 2 Mo; F to 1 Mo (×2)"}, "after": {"eV_against_the_top_on_the_structures_mesh": -0.36, "parting_Al1–C2_Å": 3.33, "bonded": "Al to 7 Mo; C to 3 Mo; H to 1 Mo; F to 1 Mo (×2)"}}, "at_the_top": {"bonds_to_the_slab_Å": {"Al1–Mo(s)": [2.63, 2.78, 2.82, 2.9, 3.05, 3.14, 3.2], "C2–Mo(s)": [2.33, 2.46], "F6–Mo(s)": [2.25], "F7–Mo(s)": [2.24]}, "own_bonds_Å": {"C2–H3": 1.1, "C2–H4": 1.11, "C2–H5": 1.13, "Al1–F6": 1.78, "Al1–F7": 1.79}, "bader_charge_e": -0.67, "bader_charges_e": {"Al1": 1.54, "C2": -0.47, "H3": 0.02, "H4": 0.01, "H5": -0.06, "F6": -0.86, "F7": -0.85}, "work_function_eV": {"clean": 4.27, "with_it": 4.39}, "d_band_centre_of_the_bonded_atoms_when_clean_eV": -0.17, "largest_move_of_a_slab_atom_Å": 0.14, "wavenumbers_cm-1": "305i 109 130 133 157 179 216 233 234 305 338 404 549 571 623 1143 1287 1348 2639 2862 2990", "structure_Å": "Al1 0.00 0.00 1.11; C2 1.03 2.70 1.61; H3 1.05 2.02 2.48; H4 0.46 3.61 1.87; H5 2.10 3.07 1.59; F6 -1.00 -1.14 2.05; F7 1.54 -0.21 2.00; Mo(s) 0.11 0.06 -1.51; Mo(s) 1.77 2.02 -0.63; Mo(s) -2.41 0.57 -0.67; Mo(s) 0.93 -2.37 -0.73; Mo(s) -1.65 -1.98 0.07; Mo(s) -0.71 2.52 0.07; Mo(s) 2.67 -0.48 0.09"}}, "notes": ["No barrier was sought between the gas and its adsorbed state."], "run_times": ["a search for a fragment's poses with the learned potential PET-MAD (91 atoms): 483 s on 16 vCPUs (Intel Xeon).", "a search for a step's saddles with the learned potential PET-MAD (91 atoms): 1,225 s on 16 vCPUs (AMD EPYC).", "rev-vdW-DF2 search for a saddle and its ends in our DFT code, with the learned potential PET-MAD choosing the steps, 2 runs (91 atoms): 562 to 2,453 s each on 16 vCPUs (AMD EPYC, Intel Xeon).", "rev-vdW-DF2 relaxation of a slab in our DFT code (84 atoms): 71 s on 16 vCPUs (Intel Xeon).", "rev-vdW-DF2 single point on a slab in our DFT code, with a search for lower electronic states, 3 runs (84 to 91 atoms): 55 to 929 s each on 16 vCPUs (AMD EPYC, Intel Xeon).", "r²SCAN+rVV10 single point on a slab in our DFT code, with a search for lower electronic states, 2 runs (84 to 91 atoms): 183 to 207 s each on 16 vCPUs (AMD EPYC).", "optB88-vdW single point on a slab in our DFT code, with a search for lower electronic states, 2 runs (84 to 91 atoms): 81 to 96 s each on 16 vCPUs (AMD EPYC, Intel Xeon).", "RPBE single point on a slab in our DFT code, with a search for lower electronic states, 2 runs (84 to 91 atoms): 168 to 181 s each on 16 vCPUs (Intel Xeon).", "searches for saddles and their ends with a learned potential, and not DFT (91 atoms): 28 s on one shared H100.", "rev-vdW-DF2 force constants of an adsorbate by finite differences in our DFT code, 2 runs (91 atoms): 355 to 436 s each on 16 vCPUs (AMD EPYC)."]}